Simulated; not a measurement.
{"formula": "Zn2InPN4", "space_group": "Pmn2_1", "property": "relaxed structure and formation energy", "method": {"name": "r²SCAN", "program": "dft", "known_error": "On compounds other than oxides and halides in our tests, it missed measured formation enthalpies by 0.06 eV per atom and volumes by 1.6% on average. Its competing phases and elements may have used any of our builds. Put on one zero, their energies agreed within 0.13 meV per atom in nine of ten, but about one magnetic run in fifty ended in another state."}, "notes": ["A learned potential took the relaxation's first steps, and DFT finished it. No distortion of lower symmetry was looked for, except any that an order of spins or orbitals brings, so the crystal may be unstable against one.", "The hull is built from a list of measured and predicted phases of these elements, in the same method. Most of those were relaxed by a learned potential and then loosely by DFT, which in a few left the potential's cell as it was.", "A label such as N1 counts that element's sites, in the structure's order.", "Our list of phases has no other structure of this formula, so none was compared.", "The gap in r²SCAN is typically 20 to 30% too narrow, by our tests."], "structure": {"cell": {"a": 6.389, "b": 5.513, "c": 5.226}, "sites": [["Zn", "4b", 0.2477, 0.1694, 0], ["In", "2a", 0, 0.3476, 0.4986], ["P", "2a", 0, 0.6806, 0.0015], ["N", "2a", 0, 0.3912, 0.9101], ["N", "2a", 0, 0.6958, 0.3169], ["N", "4b", 0.2095, 0.8222, 0.8866]], "relaxed_in": "r²SCAN", "before_relaxation": {"source": "a calculated one from the Alexandria database", "space_group": "Pmn2_1", "cell": {"a": 6.445, "b": 5.575, "c": 5.285}, "sites": [["Zn", "4b", 0.2478, 0.1698, 0], ["In", "2a", 0, 0.3488, 0.4987], ["P", "2a", 0, 0.6804, 0.0011], ["N", "2a", 0, 0.3926, 0.9095], ["N", "2a", 0, 0.6952, 0.3152], ["N", "4b", 0.2091, 0.8221, 0.887]]}}, "values": {"formation_energy_eV_per_atom": -0.458, "energy_above_hull_meV_per_atom": 0, "cohesive_energy_eV_per_atom": 3.94, "band_gap_eV": 1.85, "gap_is_direct": true, "least_direct_gap_eV": 1.85, "density_g_per_cm3": 6.0, "volume_Å3_per_atom": 11.51, "magnetic_order": "none", "dimensions_of_bonding": 3, "is_polar": true, "nearest_neighbours_Å": {"P–N": 1.65, "Zn–N": 2.02, "In–N": 2.14}, "neighbours": {"Zn": "4 N (2 at 2.02, 1 at 2.04 and 1 at 2.05 Å) [ZnN₄ tetrahedron, angles 107 to 114°]", "In": "4 N (1 at 2.14 and 3 at 2.16 Å) [InN₄ tetrahedron, angles 106 to 119°]", "P": "4 N (1 at 1.65, 2 at 1.66 and 1 at 1.67 Å)", "N1": "1 P at 1.67 Å, 2 Zn at 2.05 Å and 1 In at 2.16 Å", "N2": "1 P at 1.65 Å, 2 Zn at 2.02 Å and 1 In at 2.14 Å", "N3": "1 P at 1.66 Å, 2 Zn at 2.02 and 2.04 Å and 1 In at 2.16 Å"}, "shortest_distances_of_other_pairs_Å": {"Zn–In": 3.11, "Zn–Zn": 3.17}, "lowest_mixture_of_other_formulas": [{"formula": "Zn2PN3", "space_group": "Cmc2_1", "share_of_atoms": 0.75, "formation_energy_eV_per_atom": -0.546, "structure_is_from": "the Materials Project"}, {"formula": "InN", "space_group": "P6_3mc", "share_of_atoms": 0.25, "formation_energy_eV_per_atom": -0.1, "structure_is_from": "the Materials Project"}], "energy_above_that_mixture_meV_per_atom": -23}, "notes_on_the_results": {"notes": ["Through its 4 N, Zn shares corners with 4 Zn (Zn–N–Zn 101 to 106°), 4 In and 4 P. Through its 4 N, In shares corners with 8 Zn and 4 P. Through its 4 N, P shares corners with 8 Zn and 4 In.", "The formation energy is relative to hcp Zn, tetragonal In, black P (measured enthalpies usually start from red P or else from white P, which lies higher) and N₂ molecules.", "The relaxed crystal is itself among the listed phases, one from Alexandria.", "No moments survive from a start with parallel spins.", "The band gap is direct, at Γ."]}, "run_times": {"relaxation_and_ground_state": ["The learned potential PET-MAD, first guess at the structure, which DFT may not use (16 atoms): 14 s on 4 vCPUs (AMD EPYC).", "r²SCAN single point, 2 runs (16 atoms): 11 s (200 k-points) and 30 s (48 k-points, spin-polarised) on 4 vCPUs.", "r²SCAN relaxation (16 atoms, 48 k-points, 5 steps): 16 s on 4 vCPUs (Intel Xeon 6975P-C).", "r²SCAN single point with band energies (16 atoms, 48 k-points, bands at 93 k-points): 12 s on 16 vCPUs (AMD EPYC).", "r²SCAN single point with band energies (16 atoms, 48 k-points, bands at 14 k-points): 10 s on 4 vCPUs (AMD EPYC).", "Together these used 8.6 vCPU-minutes."]}}